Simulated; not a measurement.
{"film": "amorphous In–Zn oxide (In:Zn = 1:1)", "defect": "one added H", "method": "Plane-wave PAW DFT in VASP 6.6.1, with the potentials In_d, Ga_d_GW, Zn, O and H, at 450 eV, in a periodic amorphous cell of about 72 metal atoms, made self-consistent at the one k-point (¼, ¼, ¼). Each run begins with a rough one in PBEsol, which in a charged cell gives a BRMIX warning, as it starts from neutral atoms. Every run is a single point at a structure that r²SCAN relaxed in our DFT code, in a cell that a learned potential had quenched. A defect's structure is a minimum from a search about one site. It needn't be the lowest there, nor its charge the stable one. The cell has one defect for about 100 O, and a uniform background cancels any charge. Its O are matched to the perfect film's by the least movement, which also names any vacant site, and a distance from the defect is from the nearest of that site and its H. r²SCAN and LAK are meta-GGAs, and HSE06 is a screened hybrid. A shift is a core electron's binding energy, as XPS sees it, less its element's mean in the perfect cell. An initial-state shift has no hole, and is that of the depth of r²SCAN's 1s level, for the metals too. A shift with the hole comes from the cost in total energy of taking an electron from one atom's O 1s, In 3d, Ga 2p or Zn 2p shell and out of the cell, while the valence electrons relax, without spin, and the atoms and the other core electrons are held. That cost less the 1s level's depth is set against its mean over eight O, or two atoms of that metal, drawn at random from the perfect cell, and the difference is added to the initial-state shift. A defect's cell is aligned with the perfect one on the levels of the half of the atoms that lie furthest from the defect. The atoms described are any hydroxyl's O, the nearest metal to any H on metal and, where electrons are trapped, the nearby metal or pair of metals whose spheres gain most s electrons in r²SCAN. Beside an H, those must also match the metals that hold the electrons in our DFT code. If that leaves no O or no metal, the most changed one is added, which is that within 4 Å whose 1s level the defect moves most, up or down. In, Ga and Zn count as bonded to O within 2.65, 2.35 and 2.5 Å, and to H within 2.45, 2.2 and 2.25, and H to O within 1.3.", "film's_making": "The film is modelled by 7 cubic, periodic and stoichiometric cells of 162 atoms, with no surface and no hydrogen of their own. A learned potential cooled each from a melt, at 10 K/ps from 1,900 to 700 K, at no pressure. 5 more of this film's cells were dropped for beginning to crystallise. r²SCAN relaxed the cells to zero pressure, though a cube keeps a shear stress of about 1 GPa, and aged them: it put a vacancy (neutral, and +2) or a proton at each O, or a hydride beside each metal atom, relaxed, undid that and relaxed again, and kept any form that was over 0.04 eV lower with no O–O or metal–metal bond. A wider search can still find lower ones. A sputtered or ALD film isn't made so, and its structure may differ.", "known_errors": "An initial-state shift can have the wrong sign beside a defect: in our first 450 or so defects, r²SCAN's hole added 0.4 to 1.0 eV at a hydroxyl, and took 0.3 to 1.0 eV from a metal with trapped electrons, 0.2 ± 0.1 from a hydride's metal and 0.1 ± 0.2 from an O beside a vacancy. Beside a charged defect that was alone, with no free carriers, the shifts would be roughly 0.2 eV higher for each positive charge and lower for each negative one, which can be 100% of them, and that isn't added. The few drawn atoms leave the zero of the shifts with a hole unsure by about 0.04 eV, or 8% of a shift of 0.5 eV. In five defects' cells, a cutoff of 600 eV or four k-points moved r²SCAN's shifts by at most 0.01 eV, or 2% of their mean size. Between gases, such shifts were within about 5% of those of PySCF with all electrons, though each metal had only two or three gases. No larger cell was tried, and no second code has repeated a film.", "lab_check": "Against hydroxyls' measured O 1s shifts in eight crystalline hydroxides and oxyhydroxides, r²SCAN's were 14% (0.16 eV) off on average, mostly too small, which passes our bar of 25%. LAK's and HSE06's were 12% off. In amorphous InGaZnO₄, ZnGa₂O₄ and ZnAl₂O₄, seven separations of O 1s from a metal's line, less the same in that metal's own oxide, were 92% (0.23 eV) off in r²SCAN, which misses that bar, though the sources themselves scatter by 0.1 to 0.3 eV. The shifts of metal–metal bonds in GaSe and InSe had the right sign and were 33% too small, but are too few for a test. No shift at a vacancy or a hydride was checked.", "series": "XPS shifts: added H atoms in amorphous In–Zn oxide (In:Zn = 1:1)", "cell": {"name": "cell 4, site 109", "atoms_with_no_defect": "In36 Zn36 O90", "side_Å": 12.76, "film's_density_g/cm³": 6.32}, "charge": "+1", "hydrogen_is": "a hydroxyl", "atoms_within_4_Å_of_the_defect_or_described_below,_by_their_numbers_in_this_cell,_xyz_in_Å": "H 162: 0.00 0.00 0.00; O 122: 0.71 -0.30 -0.62; O 105: -1.00 0.24 1.33; In 18: -0.03 2.11 1.51; Zn 69: -1.40 -1.74 1.33; In 3: 0.90 -2.43 -0.85; O 93: 1.89 2.01 0.54; In 31: 1.33 0.63 -2.49; O 115: -2.25 -1.86 -0.40; In 20: 2.97 0.23 0.40; In 10: -1.95 -0.77 -2.20; O 127: 0.30 -2.76 1.35; O 126: -0.69 2.94 -0.64; O 102: -0.79 0.96 -2.92; In 29: -3.06 0.81 0.96; O 101: -3.00 0.80 -1.21; O 109: 2.73 -1.92 0.48; O 72: -0.47 -2.26 -2.68; Zn 62: -1.08 0.16 3.51; O 88: 2.20 -1.74 -2.38; In 2: 1.86 -2.07 2.53; O 112: -2.20 2.64 1.63; O 157: 2.78 -0.17 2.63; O 86: 3.37 0.67 -1.73", "about_this_form": ["The film doesn't go back once this defect is undone, so its changes include a lasting rearrangement."], "atoms": [{"line": "O 1s of atom 122", "is": "a hydroxyl's O", "neighbours_(and_how_many_O_each_metal_has)": "In at 2.15 Å (6 O), In at 2.18 Å (6 O), In at 2.54 Å (6 O); H at 0.993 Å", "from_the_defect_Å": 0.99, "in_the_perfect_film": "In at 2.11 Å (5 O), In at 2.13 Å (6 O), In at 2.22 Å (5 O)", "moved_from_there_Å": 0.22, "initial-state_shift_in_r²SCAN_eV": 0.74, "of_which_the_change_from_the_perfect_film_eV": 0.99, "shift_with_the_hole_eV": {"r²SCAN": 1.39, "LAK": 1.54, "HSE06": 1.41}}, {"line": "In 3d of atom 10", "is": "the most changed metal within 4 Å", "neighbours": "O at 2.12, 2.13, 2.15, 2.20 and 2.23 Å; nearest metal Zn at 3.11 Å", "from_the_defect_Å": 3.04, "in_the_perfect_film": "O at 2.08, 2.11, 2.15, 2.18 and 2.22 Å; nearest metal In at 3.16 Å", "moved_from_there_Å": 0.77, "initial-state_shift_in_r²SCAN_eV": 0.18, "of_which_the_change_from_the_perfect_film_eV": 0.32, "shift_with_the_hole_eV": {"r²SCAN": 0.13, "LAK": 0.14, "HSE06": 0.11}}], "other_atoms_within_4_Å": {"columns": "the atom (and its neighbours), its distance from the defect in Å, its initial-state shift in r²SCAN, and the change in that from the perfect film, in eV", "rows": ["O 105 (In2Zn2) 1.68 0.00 0.28", "In 18 (6 O) 2.59 -0.19 0.07", "Zn 69 (4 O) 2.60 -0.26 0.26", "In 3 (6 O) 2.73 0.15 0.19", "O 93 (In4) 2.81 -0.31 -0.06", "In 31 (6 O, was 5 O) 2.89 0.37 0.13", "O 115 (InZn2) 2.94 -0.36 0.15", "In 20 (6 O, was 5 O) 3.01 0.22 -0.04", "O 127 (In3Zn) 3.08 0.18 0.08", "O 126 (In4) 3.09 -0.53 0.01", "O 102 (In4) 3.18 0.11 0.14", "In 29 (5 O, was 6 O) 3.31 0.23 0.20", "O 101 (In4) 3.33 -0.06 0.05", "O 109 (In4) 3.38 0.43 -0.11", "O 72 (In3Zn) 3.53 -0.02 0.25", "Zn 62 (5 O) 3.67 0.21 0.23", "O 88 (In3Zn, was In2Zn) 3.68 -0.16 0.32", "In 2 (5 O) 3.76 0.36 0.02", "O 112 (In4) 3.81 -0.46 0.19", "O 157 (In2Zn2) 3.83 0.38 -0.04", "O 86 (In3Zn) 3.85 0.20 -0.08"]}, "initial-state_shifts_in_r²SCAN_of_the_cell's_89_O_other_than_a_hydroxyl's": {"mean_change_from_the_perfect_film_of_the_13_within_4_Å_eV": 0.09, "greatest_eV": {"here": 0.62, "at_the_same_sites_in_the_perfect_film": 0.67}, "number_over_+0.8_eV": {"here": 0, "at_the_same_sites_in_the_perfect_film": 0}}, "rough_addition_to_the_shifts_beside_the_defect_if_it_were_alone,_with_no_background_or_free_carriers,_as_a_point_charge_in_the_film's_calculated_static_permittivity_eV": 0.18, "mean_seconds_for_one_hole_on_16_vCPUs,_with_the_last_two_starting_from_r²SCAN's_orbitals": {"the start in PBEsol": 228, "r²SCAN": 548, "LAK": 556, "HSE06": 2223}, "run_times": ["r²SCAN ground state, with core levels and field gradients, in VASP, 2 runs (162 to 163 atoms): 439 to 983 s each on 16 vCPUs (AMD EPYC, Intel Xeon).", "single points with a core hole in r²SCAN, then LAK, then HSE06, in VASP, 2 runs (163 atoms): 2,993 to 4,122 s each on 16 vCPUs (Intel Xeon).", "LAK ground state, with core levels and field gradients, in VASP (163 atoms): 935 s on 16 vCPUs (AMD EPYC).", "HSE06 ground state, with core levels and field gradients, in VASP (163 atoms): 2,576 s on 16 vCPUs (Intel Xeon)."]}